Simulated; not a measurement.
{"material": "amorphous Ti₅₀Nb₃₀Ge₂₀ oxide", "family": "optical oxide films and glasses", "design": {"base": "Ti", "second": "Nb", "second_percent": 30, "third": "Ge", "third_percent": 20, "fourth": null, "fourth_percent": 0}, "nominal_atomic_percent": {"Ge": 6.35, "Nb": 9.52, "O": 68.25, "Ti": 15.87}, "method": "The learned potential PET-MAD-S 1.6 cooled 6 melts of about 101 atoms (starting temperature 3200 to 4000 K) at 71 to 89 K/ps, with its pressure corrected to DFT's, to 45% of their starting temperature, and then to 300 K in a few ps. r²SCAN+rVV10 then relaxed each glass's atoms and volume at 0 K. Springs kept the hot anions from pairing. So fast a quench leaves more disorder than a real glass has, and the composition may really crystallise or unmix. VASP then calculated the cells in r²SCAN+rVV10 at one k-point, without spin. A cell counts as relaxed if no force is over 0.15 eV/Å. A learned potential proposes how the ions follow a strain or a field, and directions in which it slides are pinned. That can leave one cell's modulus a fifth too high. The moduli are Voigt's averages, an upper bound. Neighbours are counted within 1.32 times the cation's usual distance to its three nearest anions, and their means are over the cations. The mean bond length averages each kind of bond's median. The formation energy is from the elements' crystals and molecules, whose runs had their own cutoff and k-meshes, with no correction. The electrons' responses are plain r²SCAN's. The spectrum is of independent electrons on a finer mesh, with the empty bands raised by HSE06's shift. Tauc's line is fitted where α is 30,000 to 200,000 per cm, and no gap is given where it ends well below the cells' lowest transitions. The index is at 633 nm, from ε∞ in a finite field, with that spectrum's dispersion.", "check_against_measurements": {"summary": "Against measurements on dense films and bulk glasses of oxides and oxynitrides, this method's mean error, and its root-mean-square error in a change, were: density 1% low and 5% (45 cases); Young's modulus 18% low and 21% (29 cases); index 1% high and 3% (34 cases); dielectric constant κ 3% low and 37% (76 cases); Tauc gap 13% low and 23% (31 cases, and 1 with no value). Over amorphous materials of all sorts, they were 1% high and 2% for 50 bond lengths, and 1% high and 13% for 53 coordination numbers. No formation energy or thermal conductivity was compared.", "properties": {"density": {"bar": "met", "least_change_taken_as_resolved": "12%"}, "Young's modulus": {"bar": "missed, with an error in a change of 21% (23% among films), against a bar of 11% and 64% for predicting no change", "least_change_taken_as_resolved": "26%"}, "refractive index": {"bar": "missed, with an error in a change of 4.1% among films, against a bar of 3.5% and 19% for predicting no change", "least_change_taken_as_resolved": "7%"}, "dielectric constant κ": {"bar": "missed, with an error in a change of 37% (45% among films), against a bar of 15% and 90% for predicting no change", "least_change_taken_as_resolved": "57%"}, "Tauc gap": {"bar": "missed, with an error in a change of 23%, against a bar of 9% and 39% for predicting no change", "least_change_taken_as_resolved": "26%"}, "mean bond length": {"bar": "missed, with an error in a change of 2.7% among films, against a bar of 2% and 22% for predicting no change", "least_change_taken_as_resolved": "4%"}, "mean coordination number": {"bar": "missed, with an error in a change of 13% (15% among films), against a bar of 10% and 69% for predicting no change", "least_change_taken_as_resolved": "17%"}}}, "density_g_per_cm3": {"mean": 4.047, "standard_error": 0.045, "cells": 6}, "youngs_modulus_gpa": {"mean": 81.3, "standard_error": 5.941, "cells": 5}, "refractive_index": {"mean": 2.168, "standard_error": 0.022, "cells": 4}, "static_dielectric_constant": {"mean": 20.547, "standard_error": 0.653, "cells": 4}, "tauc_gap_ev": {"mean": 4.231, "standard_error": 0.029, "cells": 4}, "mean_coordination": {"mean": 5.182, "standard_error": 0.057, "cells": 6}, "mean_bond_length_angstrom": {"mean": 1.903, "standard_error": 0.007, "cells": 6}, "formation_energy_ev_per_atom": {"mean": -2.832, "standard_error": 0.007, "cells": 6}, "reuss_lower_bound_on_youngs_modulus_gpa": 70.022, "neighbours": {"Ge": {"O": {"number": 4.211, "median_distance_angstrom": 1.761}}, "Nb": {"O": {"number": 5.621, "median_distance_angstrom": 1.956}}, "O": {"Ge": {"number": 0.387, "median_distance_angstrom": 1.761}, "Nb": {"number": 0.789, "median_distance_angstrom": 1.956}, "Ti": {"number": 1.232, "median_distance_angstrom": 1.913}}, "Ti": {"O": {"number": 5.302, "median_distance_angstrom": 1.913}}}, "spectrum": {"note": "Near and below the gap it includes the defect states that so fast a quench leaves.", "photon_energy_ev": [3.2, 3.7, 4.2, 4.7, 5.2, 5.7, 6.2, 6.7, 7.2], "epsilon_2": [0.0, 0.0, 0.026, 0.948, 3.358, 5.366, 5.733, 5.493, 5.121]}, "notes_on_the_results": {"remarks": ["Cell 3 gave no elastic constants. They came out unstable, which this method's noise can cause.", "HSE06's highest filled and lowest empty levels at Γ, which may be a defect's, lie 4.28, 4.19, 4.15, 4.29 eV apart in the cells. It puts the six levels on each side of the gap 1.16 eV further apart, on average, than r²SCAN does.", "Tauc's line is fitted to the cells' mean r²SCAN spectrum of independent electrons, raised by that much, where α is 30,000 to 200,000 cm⁻¹. α first reaches 10,000 cm⁻¹ at 4.40 eV and 100,000 cm⁻¹ at 4.80 eV.", "The cells' own indices are 2.119, 2.144, 2.198, 2.210, and those cells' mean density is 4.059 g/cm³."]}, "run_times": ["melt and quench on the learned potential PET-MAD-S 1.6 (with VASP's single points, to correct its pressure), 6 runs (97 to 104 atoms): 7,433 to 8,000 s each on 4 vCPUs (AMD EPYC).", "r²SCAN+rVV10 relaxation in VASP, 6 runs (97 to 104 atoms): 810 to 5,055 s each on 16 vCPUs (AMD EPYC).", "r²SCAN response to a field in VASP, 4 runs (97 to 104 atoms): 2,277 to 3,550 s each on 16 vCPUs (AMD EPYC).", "r²SCAN+rVV10 force constants in VASP, 4 runs (97 to 104 atoms): 1,702 to 2,609 s each on 16 vCPUs (AMD EPYC).", "r²SCAN+rVV10 elastic constants in VASP, 5 runs (97 to 104 atoms): 2,435 to 4,894 s each on 16 vCPUs (AMD EPYC, Intel Xeon).", "HSE06 levels in VASP, 4 runs (97 to 104 atoms): 321 to 539 s each on 16 vCPUs (AMD EPYC).", "r²SCAN optical spectrum in VASP, 4 runs (97 to 104 atoms): 926 to 1,414 s each on 16 vCPUs (AMD EPYC).", "r²SCAN+rVV10 elastic constants in VASP, with no result: 2,115 s on 16 vCPUs (AMD EPYC)."]}